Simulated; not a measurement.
{"material": "amorphous Al₁O₁.₀₉N₀.₂₇ on SiGe", "family": "amorphous insulators on silicon, germanium and other cubic channels", "design": {"channel": "SiGe", "host": "Al", "guest": null, "share": 0.2, "nitrogen": 0.2}, "what": "one periodic stack of amorphous Al₁O₁.₀₉N₀.₂₇ and SiGe(001), with two interfaces", "formula": "Al64Ge44N20O82Si44", "method": "A stack is periodic, with two abrupt interfaces on SiGe(001), and has no native oxide, interlayer, hydrogen or fixed charge. The insulator has just enough extra anions to take the electrons of the faces' cut bonds. The channel is an unstrained, ordered cell of eight atoms, and not a random alloy. The insulator was melted and quenched between the faces by the learned potential PET-MAD, with every mass set to 25 u, under restraints that keep the channel whole, its back bonds free of anions, the anions apart and the film unpolarised. Then r²SCAN relaxed it for up to about eight steps at one k-point, with the channel's inner planes held, and lined up the two sides by the potentials at their atoms. The insulator's edges are medians over 6 cells of the glass alone, which PET-MAD quenched and r²SCAN relaxed. They are from PBE0 with 1/ε∞ of exact exchange, in one snapshot of PET-MAD's zero-point and 300 K vibrations. The channel's edges are HSE06's at r²SCAN's lattice, with the valence edge raised as spin–orbit coupling raises r²SCAN's. The code is our DFT code, but for the channel's lattice and spin–orbit shift and the glass's ε∞, which are VASP's.", "check_against_measurements": {"summary": "This method failed its check, against internal photoemission from one group on 12 channels and photoemission from seven groups on silicon. Between channels, a change in the insulator's conduction edge over the channel's valence edge was 0.68 eV off (root mean square), where 0.5 was allowed and predicting no change gives 0.70. A change of insulator was 0.69 eV off for electrons, against 0.64, and 0.87 for holes, against 0.92. Without silica, both were about twice as far off as predicting no change. Against internal photoemission, the conduction edges of insulators other than silica lay 0.5 eV too low on silicon, on average, and 0.5 eV too high on germanium. Barriers for holes were 0.7 eV too high on average, and Al₂O₃'s and HfO₂'s on silicon 0.9 to 2.3 eV too high. Nine of the alloy channels weren't compared, SiGe among them. The channel's gap, which the barrier for electrons subtracts, is unchecked, as are the density, the permittivity and the bonds.", "properties": {}}, "caveats": ["The potential feels no long-range field, and it sets where the ions near the interface end up, and so the interface's dipole. Melting eight pairs again in r²SCAN moved their mean barriers by up to 0.7 eV, and the standard errors leave that out.", "A stack has a gap if r²SCAN gives it over 0.3 eV at its one k-point. The others are averaged in, and the mean is unsound if they are the majority.", "By our own rule, a cell is partly crystallised if its cations' strongest Bragg peak is over half a perfect crystal's. Glassy ones have 0.15 to 0.4 of it, and some lie between.", "The hybrid's gaps of these glasses can miss those of real films by about 2 eV either way. Silica's is 9.9 eV against a measured 8.9 (Afanas'ev and Stesmans, 2000)."], "this_stack": {"electron_barrier_ev": 2.39, "hole_barrier_ev": 2.651, "r2scan_gap_at_one_k_point_ev": 0.684}, "mean_of_all_stacks": {"electron_barrier_ev": 2.068, "hole_barrier_ev": 2.974, "percent_with_a_gap": 70.0}, "partly_crystallised": false, "strongest_bragg_peak_of_the_cations": 0.208, "mean_atom_of_the_channel_faces": {"bonds_to_insulator_anions": 1.938, "bonds_to_insulator_cations": 0.188, "bonds_along_the_face": 0.0, "share_with_under_four_bonds": 0.125}, "largest_force_left_ev_angstrom": 0.097, "quench_ps": 13.8, "structure_from_learned_potential": {"lattice_angstrom": [[11.106, 0.0, 0.0], [0.0, 11.106, 0.0], [0.0, 0.0, 31.79]], "sites_fractional": [["Si", 0.0172, 0.9668, 0.4435], ["Ge", 0.1981, 0.2227, 0.4478], ["Si", 0.047, 0.5566, 0.4337], ["Ge", 0.262, 0.7591, 0.4287], ["Si", 0.4668, 0.9563, 0.4439], ["Ge", 0.7765, 0.2691, 0.4272], ["Si", 0.5451, 0.5004, 0.4397], ["Ge", 0.7918, 0.8037, 0.4453], ["Si", 0.1184, 0.3809, 0.3983], ["Ge", 0.375, 0.1222, 0.403], ["Si", 0.129, 0.8799, 0.3879], ["Ge", 0.4013, 0.6192, 0.3962], ["Si", 0.6263, 0.374, 0.3884], ["Ge", 0.8919, 0.1044, 0.3976], ["Si", 0.6238, 0.8801, 0.3975], ["Ge", 0.8798, 0.6408, 0.395], ["Si", 0.0032, 0.25, 0.3524], ["Ge", 0.2539, 0.0112, 0.3498], ["Si", 0.0035, 0.754, 0.348], ["Ge", 0.2554, 0.5001, 0.353], ["Si", 0.4969, 0.2444, 0.3515], ["Ge", 0.7466, 0.0021, 0.3512], ["Si", 0.5114, 0.7502, 0.3507], ["Ge", 0.7543, 0.5082, 0.3496], ["Si", 0.1223, 0.125, 0.3057], ["Ge", 0.3778, 0.375, 0.3057], ["Si", 0.1223, 0.625, 0.3057], ["Ge", 0.3778, 0.875, 0.3057], ["Si", 0.6223, 0.125, 0.3057], ["Ge", 0.8778, 0.375, 0.3057], ["Si", 0.6223, 0.625, 0.3057], ["Ge", 0.8778, 0.875, 0.3057], ["Si", 0.0027, 0.0, 0.262], ["Ge", 0.2472, 0.25, 0.262], ["Si", 0.0027, 0.5, 0.262], ["Ge", 0.2472, 0.75, 0.262], ["Si", 0.5027, 0.0, 0.262], ["Ge", 0.7472, 0.25, 0.262], ["Si", 0.5027, 0.5, 0.262], ["Ge", 0.7472, 0.75, 0.262], ["Si", 0.1223, 0.375, 0.2183], ["Ge", 0.3778, 0.125, 0.2183], ["Si", 0.1223, 0.875, 0.2183], ["Ge", 0.3778, 0.625, 0.2183], ["Si", 0.6223, 0.375, 0.2183], ["Ge", 0.8778, 0.125, 0.2183], ["Si", 0.6223, 0.875, 0.2183], ["Ge", 0.8778, 0.625, 0.2183], ["Si", 0.0027, 0.25, 0.1747], ["Ge", 0.2472, 0.0, 0.1747], ["Si", 0.0027, 0.75, 0.1747], ["Ge", 0.2472, 0.5, 0.1747], ["Si", 0.5027, 0.25, 0.1747], ["Ge", 0.7472, 0.0, 0.1747], ["Si", 0.5027, 0.75, 0.1747], ["Ge", 0.7472, 0.5, 0.1747], ["Si", 0.1223, 0.125, 0.131], ["Ge", 0.3778, 0.375, 0.131], ["Si", 0.1223, 0.625, 0.131], ["Ge", 0.3778, 0.875, 0.131], ["Si", 0.6223, 0.125, 0.131], ["Ge", 0.8778, 0.375, 0.131], ["Si", 0.6223, 0.625, 0.131], ["Ge", 0.8778, 0.875, 0.131], ["Si", 0.007, 0.9984, 0.0903], ["Ge", 0.2524, 0.2494, 0.0898], ["Si", 0.0035, 0.5058, 0.0884], ["Ge", 0.2485, 0.7486, 0.0858], ["Si", 0.5061, 0.9996, 0.0841], ["Ge", 0.7477, 0.2447, 0.0864], ["Si", 0.5158, 0.4908, 0.0862], ["Ge", 0.7393, 0.7509, 0.0831], ["Si", 0.134, 0.3836, 0.0497], ["Ge", 0.3891, 0.1413, 0.0442], ["Si", 0.122, 0.8853, 0.0437], ["Ge", 0.3908, 0.6205, 0.0474], ["Si", 0.6277, 0.359, 0.0371], ["Ge", 0.8861, 0.1183, 0.0474], ["Si", 0.6111, 0.8711, 0.0337], ["Ge", 0.887, 0.6309, 0.0417], ["Si", 0.0212, 0.2494, 0.0119], ["Ge", 0.2298, 0.0454, 0.0053], ["Si", 0.9854, 0.7828, 0.9993], ["Ge", 0.2761, 0.4863, 0.0031], ["Si", 0.4779, 0.2679, 0.989], ["Ge", 0.775, 0.9878, 0.9983], ["Si", 0.4606, 0.7479, 0.9929], ["Ge", 0.8028, 0.4586, 0.0014], ["Al", 0.0381, 0.7029, 0.4955], ["O", 0.7889, 0.1318, 0.7885], ["O", 0.6674, 0.9604, 0.5666], ["O", 0.0228, 0.5343, 0.8082], ["Al", 0.1914, 0.4777, 0.9075], ["N", 0.9428, 0.8518, 0.4703], ["O", 0.8746, 0.9263, 0.8], ["O", 0.7116, 0.3963, 0.5227], ["Al", 0.2144, 0.8085, 0.8029], ["O", 0.1397, 0.0971, 0.8911], ["O", 0.261, 0.861, 0.6953], ["O", 0.7618, 0.9706, 0.7357], ["Al", 0.4243, 0.5142, 0.9337], ["Al", 0.6447, 0.5632, 0.8202], ["Al", 0.345, 0.4145, 0.599], ["Al", 0.3357, 0.9066, 0.5197], ["Al", 0.1202, 0.4471, 0.6368], ["O", 0.637, 0.0303, 0.6593], ["N", 0.6446, 0.7572, 0.6918], ["O", 0.9737, 0.3983, 0.6584], ["O", 0.3296, 0.8064, 0.984], ["Al", 0.4892, 0.0805, 0.8358], ["O", 0.4838, 0.4177, 0.4758], ["O", 0.2522, 0.1399, 0.7475], ["N", 0.1782, 0.4388, 0.5815], ["O", 0.8576, 0.3989, 0.765], ["O", 0.8737, 0.8558, 0.9734], ["O", 0.3122, 0.243, 0.6061], ["N", 0.3953, 0.3936, 0.9759], ["Al", 0.9172, 0.6799, 0.5761], ["N", 0.8786, 0.9691, 0.8895], ["O", 0.9051, 0.1974, 0.7251], ["Al", 0.1077, 0.8414, 0.5735], ["Al", 0.1066, 0.5696, 0.7586], ["O", 0.9575, 0.2313, 0.9117], ["N", 0.9427, 0.3609, 0.5434], ["Al", 0.8232, 0.536, 0.7393], ["O", 0.4648, 0.0096, 0.7169], ["O", 0.3785, 0.0284, 0.8735], ["O", 0.1888, 0.2512, 0.5042], ["O", 0.1254, 0.9699, 0.6214], ["O", 0.5289, 0.3793, 0.6494], ["N", 0.1239, 0.2138, 0.8101], ["N", 0.1265, 0.9274, 0.8304], ["Al", 0.5948, 0.4133, 0.6965], ["Al", 0.6759, 0.0639, 0.6052], ["N", 0.7788, 0.5158, 0.8564], ["Al", 0.2564, 0.8941, 0.6401], ["O", 0.0268, 0.4992, 0.8985], ["O", 0.1226, 0.2132, 0.6639], ["Al", 0.2214, 0.7388, 0.9485], ["O", 0.4022, 0.1981, 0.6854], ["O", 0.5734, 0.4515, 0.9138], ["Al", 0.2142, 0.2851, 0.7677], ["O", 0.4877, 0.3674, 0.5688], ["Al", 0.7074, 0.5518, 0.9071], ["Al", 0.1704, 0.0913, 0.5256], ["Al", 0.3975, 0.4893, 0.7601], ["N", 0.5149, 0.1864, 0.9457], ["O", 0.3355, 0.5171, 0.8827], ["Al", 0.4837, 0.6785, 0.5736], ["Al", 0.6995, 0.9111, 0.6902], ["Al", 0.1962, 0.6178, 0.5873], ["O", 0.3606, 0.5829, 0.5887], ["O", 0.2989, 0.0568, 0.9517], ["O", 0.7641, 0.0911, 0.958], ["O", 0.8649, 0.367, 0.455], ["Al", 0.2793, 0.26, 0.6601], ["O", 0.808, 0.4769, 0.9431], ["O", 0.6091, 0.7091, 0.6021], ["Al", 0.8302, 0.4753, 0.645], ["O", 0.4543, 0.8214, 0.5441], ["Al", 0.9424, 0.5814, 0.8551], ["O", 0.6593, 0.5759, 0.459], ["N", 0.8623, 0.6336, 0.6308], ["O", 0.9645, 0.6003, 0.7211], ["Al", 0.5971, 0.897, 0.5258], ["Al", 0.3849, 0.114, 0.5884], ["O", 0.8241, 0.6143, 0.5347], ["Al", 0.7585, 0.2658, 0.7585], ["O", 0.507, 0.2365, 0.8584], ["N", 0.5549, 0.6858, 0.8549], ["Al", 0.6856, 0.6407, 0.5098], ["O", 0.0152, 0.8227, 0.6788], ["O", 0.9198, 0.0741, 0.6341], ["O", 0.6285, 0.2904, 0.7284], ["O", 0.9374, 0.7405, 0.8692], ["O", 0.2313, 0.8305, 0.9056], ["N", 0.2519, 0.5687, 0.9524], ["N", 0.347, 0.8707, 0.4622], ["O", 0.5261, 0.1496, 0.6102], ["O", 0.4997, 0.6665, 0.9486], ["Al", 0.0988, 0.3261, 0.5492], ["O", 0.9393, 0.3196, 0.841], ["Al", 0.5818, 0.2818, 0.9045], ["Al", 0.7239, 0.9822, 0.7933], ["Al", 0.4461, 0.0371, 0.927], ["O", 0.2366, 0.781, 0.602], ["O", 0.5322, 0.905, 0.9284], ["Al", 0.7149, 0.7284, 0.6406], ["O", 0.067, 0.7319, 0.9624], ["O", 0.9403, 0.3538, 0.984], ["O", 0.0981, 0.1658, 0.5692], ["O", 0.3696, 0.3319, 0.7607], ["O", 0.6913, 0.7938, 0.4952], ["N", 0.1479, 0.662, 0.4538], ["Al", 0.3854, 0.8839, 0.7334], ["Al", 0.5736, 0.7679, 0.9068], ["O", 0.5074, 0.5317, 0.7219], ["O", 0.7384, 0.4059, 0.6087], ["O", 0.1718, 0.9227, 0.5309], ["N", 0.0984, 0.3824, 0.7424], ["Al", 0.4102, 0.1588, 0.7395], ["O", 0.4836, 0.1607, 0.7881], ["Al", 0.8364, 0.1182, 0.91], ["N", 0.5828, 0.9492, 0.8215], ["O", 0.5527, 0.5907, 0.5332], ["Al", 0.4845, 0.0723, 0.6638], ["O", 0.2893, 0.9258, 0.7748], ["O", 0.6779, 0.3295, 0.8073], ["Al", 0.8552, 0.8204, 0.9125], ["O", 0.5356, 0.994, 0.4871], ["O", 0.1248, 0.7428, 0.7613], ["Al", 0.8003, 0.3249, 0.5652], ["O", 0.2627, 0.5584, 0.7698], ["O", 0.9725, 0.5558, 0.4794], ["Al", 0.938, 0.9179, 0.6367], ["Al", 0.0635, 0.1191, 0.6214], ["Al", 0.8982, 0.0502, 0.7523], ["O", 0.3719, 0.9989, 0.6298], ["Al", 0.2208, 0.9629, 0.8777], ["Al", 0.94, 0.3845, 0.9274], ["Al", 0.8676, 0.4518, 0.5038], ["O", 0.7926, 0.871, 0.6468], ["N", 0.1239, 0.1662, 0.9858], ["Al", 0.1627, 0.0508, 0.7851], ["N", 0.4932, 0.4873, 0.8094], ["O", 0.1761, 0.3181, 0.9063], ["O", 0.7453, 0.4851, 0.693], ["O", 0.7041, 0.6116, 0.7694], ["Al", 0.0149, 0.2917, 0.701], ["O", 0.0533, 0.9944, 0.7451], ["N", 0.0751, 0.685, 0.5509], ["Al", 0.001, 0.3669, 0.7913], ["O", 0.7364, 0.2503, 0.8905], ["O", 0.482, 0.7721, 0.7599], ["O", 0.101, 0.0719, 0.4697], ["Al", 0.4969, 0.8085, 0.8166], ["O", 0.3423, 0.7407, 0.8271], ["Al", 0.9626, 0.9007, 0.8445], ["Al", 0.1929, 0.1778, 0.934], ["Al", 0.5174, 0.3145, 0.807], ["Al", 0.111, 0.8585, 0.722], ["Al", 0.0682, 0.2259, 0.8648], ["Al", 0.5853, 0.6716, 0.7325], ["Al", 0.9866, 0.6664, 0.669], ["Al", 0.596, 0.3071, 0.6074], ["O", 0.9526, 0.8395, 0.5883], ["Al", 0.4087, 0.5972, 0.8422], ["O", 0.7195, 0.2039, 0.5848], ["O", 0.2673, 0.4155, 0.6575], ["O", 0.334, 0.0633, 0.5392], ["O", 0.7258, 0.7157, 0.9185], ["Al", 0.5547, 0.4323, 0.5249], ["O", 0.1122, 0.6058, 0.641], ["Al", 0.784, 0.3448, 0.847]]}, "structure_after_r2scan": {"lattice_angstrom": [[11.106, 0.0, 0.0], [0.0, 11.106, 0.0], [0.0, 0.0, 31.79]], "sites_fractional": [["Si", 0.0152, 0.9614, 0.4416], ["Ge", 0.2004, 0.2226, 0.4476], ["Si", 0.0453, 0.5505, 0.4331], ["Ge", 0.2611, 0.7545, 0.428], ["Si", 0.4653, 0.952, 0.4451], ["Ge", 0.7781, 0.2689, 0.4248], ["Si", 0.5396, 0.4948, 0.4363], ["Ge", 0.787, 0.7971, 0.445], ["Si", 0.1169, 0.3755, 0.3981], ["Ge", 0.376, 0.1187, 0.4041], ["Si", 0.1305, 0.8749, 0.3873], ["Ge", 0.3985, 0.6167, 0.3953], ["Si", 0.6268, 0.3708, 0.3863], ["Ge", 0.8881, 0.0989, 0.3977], ["Si", 0.6215, 0.8769, 0.3976], ["Ge", 0.8795, 0.637, 0.3949], ["Si", 0.0003, 0.2473, 0.3521], ["Ge", 0.2528, 0.0099, 0.3498], ["Si", 0.0014, 0.753, 0.3477], ["Ge", 0.2533, 0.4973, 0.3524], ["Si", 0.495, 0.2425, 0.3507], ["Ge", 0.7435, 0.9995, 0.3507], ["Si", 0.5094, 0.7479, 0.3503], ["Ge", 0.7549, 0.5078, 0.3489], ["Si", 0.1223, 0.125, 0.3057], ["Ge", 0.3778, 0.375, 0.3057], ["Si", 0.1223, 0.625, 0.3057], ["Ge", 0.3778, 0.875, 0.3057], ["Si", 0.6223, 0.125, 0.3057], ["Ge", 0.8778, 0.375, 0.3057], ["Si", 0.6223, 0.625, 0.3057], ["Ge", 0.8778, 0.875, 0.3057], ["Si", 0.0027, 0.0, 0.262], ["Ge", 0.2472, 0.25, 0.262], ["Si", 0.0027, 0.5, 0.262], ["Ge", 0.2472, 0.75, 0.262], ["Si", 0.5027, 0.0, 0.262], ["Ge", 0.7472, 0.25, 0.262], ["Si", 0.5027, 0.5, 0.262], ["Ge", 0.7472, 0.75, 0.262], ["Si", 0.1223, 0.375, 0.2183], ["Ge", 0.3778, 0.125, 0.2183], ["Si", 0.1223, 0.875, 0.2183], ["Ge", 0.3778, 0.625, 0.2183], ["Si", 0.6223, 0.375, 0.2183], ["Ge", 0.8778, 0.125, 0.2183], ["Si", 0.6223, 0.875, 0.2183], ["Ge", 0.8778, 0.625, 0.2183], ["Si", 0.0027, 0.25, 0.1747], ["Ge", 0.2472, 0.0, 0.1747], ["Si", 0.0027, 0.75, 0.1747], ["Ge", 0.2472, 0.5, 0.1747], ["Si", 0.5027, 0.25, 0.1747], ["Ge", 0.7472, 0.0, 0.1747], ["Si", 0.5027, 0.75, 0.1747], ["Ge", 0.7472, 0.5, 0.1747], ["Si", 0.1223, 0.125, 0.131], ["Ge", 0.3778, 0.375, 0.131], ["Si", 0.1223, 0.625, 0.131], ["Ge", 0.3778, 0.875, 0.131], ["Si", 0.6223, 0.125, 0.131], ["Ge", 0.8778, 0.375, 0.131], ["Si", 0.6223, 0.625, 0.131], ["Ge", 0.8778, 0.875, 0.131], ["Si", 0.0029, 0.0004, 0.0895], ["Ge", 0.2495, 0.2507, 0.0893], ["Si", 0.0002, 0.5072, 0.0882], ["Ge", 0.2446, 0.7505, 0.0855], ["Si", 0.5022, 0.9998, 0.0836], ["Ge", 0.7434, 0.2466, 0.086], ["Si", 0.5117, 0.4922, 0.0852], ["Ge", 0.7357, 0.7498, 0.0824], ["Si", 0.1233, 0.3794, 0.0492], ["Ge", 0.3791, 0.1361, 0.0424], ["Si", 0.1112, 0.8814, 0.0422], ["Ge", 0.378, 0.6147, 0.0458], ["Si", 0.6165, 0.3524, 0.0349], ["Ge", 0.876, 0.1157, 0.0463], ["Si", 0.6007, 0.866, 0.0324], ["Ge", 0.879, 0.626, 0.0402], ["Si", 0.0091, 0.2467, 0.0109], ["Ge", 0.2151, 0.0424, 0.004], ["Si", 0.971, 0.7785, 0.9974], ["Ge", 0.2622, 0.4789, 0.0017], ["Si", 0.4615, 0.2603, 0.986], ["Ge", 0.7618, 0.9844, 0.9974], ["Si", 0.4436, 0.7407, 0.9902], ["Ge", 0.7913, 0.4528, 0.9994], ["Al", 0.034, 0.6978, 0.4933], ["O", 0.7524, 0.1261, 0.7823], ["O", 0.6729, 0.9547, 0.5668], ["O", 0.9883, 0.5303, 0.8041], ["Al", 0.1692, 0.4682, 0.9055], ["N", 0.9405, 0.8448, 0.4677], ["O", 0.8488, 0.929, 0.7983], ["O", 0.698, 0.3883, 0.5203], ["Al", 0.1884, 0.7986, 0.7997], ["O", 0.112, 0.0838, 0.8909], ["O", 0.2339, 0.855, 0.6925], ["O", 0.7378, 0.9534, 0.7328], ["Al", 0.4031, 0.5058, 0.9312], ["Al", 0.6179, 0.5545, 0.8162], ["Al", 0.3443, 0.4067, 0.6002], ["Al", 0.3267, 0.9033, 0.5192], ["Al", 0.1019, 0.4404, 0.6371], ["O", 0.6256, 0.0276, 0.6562], ["N", 0.6144, 0.7482, 0.6848], ["O", 0.9498, 0.3908, 0.6564], ["O", 0.3125, 0.7983, 0.9815], ["Al", 0.4601, 0.073, 0.8315], ["O", 0.4751, 0.408, 0.4705], ["O", 0.2229, 0.1321, 0.7415], ["N", 0.17, 0.4339, 0.5831], ["O", 0.8206, 0.3937, 0.7583], ["O", 0.8569, 0.8489, 0.972], ["O", 0.2876, 0.2401, 0.6057], ["N", 0.3803, 0.3875, 0.974], ["Al", 0.9043, 0.6662, 0.5729], ["N", 0.8514, 0.9592, 0.8875], ["O", 0.8764, 0.1855, 0.7202], ["Al", 0.0917, 0.8295, 0.5701], ["Al", 0.0772, 0.564, 0.7552], ["O", 0.9289, 0.2251, 0.9063], ["N", 0.9289, 0.3593, 0.5453], ["Al", 0.7896, 0.5322, 0.7336], ["O", 0.442, 0.9979, 0.7117], ["O", 0.3529, 0.02, 0.8706], ["O", 0.178, 0.2493, 0.5033], ["O", 0.0928, 0.961, 0.6209], ["O", 0.4876, 0.3869, 0.6398], ["N", 0.117, 0.1885, 0.8107], ["N", 0.1006, 0.9144, 0.828], ["Al", 0.5593, 0.4121, 0.6885], ["Al", 0.7148, 0.0478, 0.6071], ["N", 0.753, 0.5029, 0.8525], ["Al", 0.2329, 0.8917, 0.638], ["O", 0.004, 0.4892, 0.8944], ["O", 0.0889, 0.1956, 0.6605], ["Al", 0.2044, 0.7304, 0.9461], ["O", 0.3814, 0.1914, 0.6825], ["O", 0.5502, 0.4421, 0.9098], ["Al", 0.1851, 0.2722, 0.7669], ["O", 0.469, 0.3527, 0.5627], ["Al", 0.6851, 0.5391, 0.9043], ["Al", 0.1586, 0.0859, 0.5233], ["Al", 0.3672, 0.4836, 0.7568], ["N", 0.4912, 0.1788, 0.942], ["O", 0.3116, 0.5089, 0.8802], ["Al", 0.4716, 0.6707, 0.5701], ["Al", 0.6746, 0.901, 0.6865], ["Al", 0.1848, 0.6094, 0.5873], ["O", 0.351, 0.5787, 0.5889], ["O", 0.2791, 0.0491, 0.9497], ["O", 0.7467, 0.087, 0.9568], ["O", 0.8597, 0.3647, 0.4551], ["Al", 0.2487, 0.2452, 0.6597], ["O", 0.7878, 0.4663, 0.9407], ["O", 0.6077, 0.7015, 0.5928], ["Al", 0.8072, 0.4669, 0.6417], ["O", 0.4451, 0.8185, 0.5436], ["Al", 0.9142, 0.5736, 0.8523], ["O", 0.6504, 0.5721, 0.4566], ["N", 0.8446, 0.6238, 0.6272], ["O", 0.9361, 0.5912, 0.7179], ["Al", 0.5938, 0.8926, 0.5277], ["Al", 0.3647, 0.1146, 0.5869], ["O", 0.8118, 0.6023, 0.5311], ["Al", 0.723, 0.2589, 0.7521], ["O", 0.4748, 0.23, 0.854], ["N", 0.5313, 0.6792, 0.8515], ["Al", 0.6704, 0.6339, 0.5084], ["O", 0.991, 0.8122, 0.6761], ["O", 0.8824, 0.0576, 0.6224], ["O", 0.6029, 0.2865, 0.7177], ["O", 0.9104, 0.7312, 0.8667], ["O", 0.2131, 0.8208, 0.903], ["N", 0.2325, 0.559, 0.9506], ["N", 0.3435, 0.8676, 0.4618], ["O", 0.5016, 0.1502, 0.6093], ["O", 0.4789, 0.6576, 0.946], ["Al", 0.0867, 0.323, 0.5502], ["O", 0.9108, 0.3018, 0.8325], ["Al", 0.5538, 0.2728, 0.8997], ["Al", 0.6947, 0.9755, 0.7896], ["Al", 0.423, 0.0274, 0.9238], ["O", 0.2173, 0.7761, 0.6009], ["O", 0.5097, 0.8952, 0.9256], ["Al", 0.6979, 0.7197, 0.6359], ["O", 0.0505, 0.7271, 0.9602], ["O", 0.9287, 0.3484, 0.9812], ["O", 0.0799, 0.1572, 0.5662], ["O", 0.3401, 0.3261, 0.7621], ["O", 0.6836, 0.7879, 0.4949], ["N", 0.1461, 0.6563, 0.4523], ["Al", 0.3599, 0.8751, 0.7296], ["Al", 0.552, 0.7586, 0.9037], ["O", 0.475, 0.5252, 0.7171], ["O", 0.7119, 0.3962, 0.6069], ["O", 0.1608, 0.9156, 0.5296], ["N", 0.0668, 0.3687, 0.7422], ["Al", 0.3813, 0.1419, 0.7351], ["O", 0.4572, 0.1509, 0.7831], ["Al", 0.8094, 0.1092, 0.9068], ["N", 0.5541, 0.9416, 0.8176], ["O", 0.5332, 0.5808, 0.5285], ["Al", 0.4709, 0.0693, 0.659], ["O", 0.2641, 0.9175, 0.7714], ["O", 0.6439, 0.3226, 0.8015], ["Al", 0.831, 0.8112, 0.9106], ["O", 0.5335, 0.9893, 0.4882], ["O", 0.0961, 0.7359, 0.758], ["Al", 0.7819, 0.3176, 0.5634], ["O", 0.2321, 0.553, 0.7648], ["O", 0.9698, 0.5495, 0.4782], ["Al", 0.9233, 0.9015, 0.6326], ["Al", 0.032, 0.1106, 0.6168], ["Al", 0.8706, 0.0416, 0.7498], ["O", 0.3471, 0.9964, 0.6268], ["Al", 0.195, 0.9529, 0.8751], ["Al", 0.9204, 0.3754, 0.9244], ["Al", 0.8592, 0.4506, 0.504], ["O", 0.7747, 0.8632, 0.6439], ["N", 0.1102, 0.1629, 0.9845], ["Al", 0.1399, 0.0394, 0.7826], ["N", 0.4653, 0.4834, 0.8056], ["O", 0.152, 0.3089, 0.9048], ["O", 0.7116, 0.4859, 0.687], ["O", 0.6738, 0.6065, 0.7648], ["Al", 0.9889, 0.2811, 0.6988], ["O", 0.0262, 0.9857, 0.7423], ["N", 0.0645, 0.6731, 0.5489], ["Al", 0.9594, 0.3726, 0.7858], ["O", 0.7065, 0.2352, 0.8847], ["O", 0.4561, 0.7643, 0.7558], ["O", 0.0991, 0.0663, 0.4676], ["Al", 0.4716, 0.8002, 0.8129], ["O", 0.3175, 0.7316, 0.8233], ["Al", 0.9363, 0.8936, 0.8422], ["Al", 0.1719, 0.1677, 0.9317], ["Al", 0.4802, 0.3085, 0.8027], ["Al", 0.0846, 0.8517, 0.7192], ["Al", 0.0443, 0.2107, 0.8613], ["Al", 0.5562, 0.6649, 0.7271], ["Al", 0.9657, 0.6558, 0.6664], ["Al", 0.574, 0.2937, 0.6031], ["O", 0.9356, 0.8258, 0.5841], ["Al", 0.3846, 0.5905, 0.8398], ["O", 0.7047, 0.1936, 0.5832], ["O", 0.2289, 0.3976, 0.6657], ["O", 0.3204, 0.0612, 0.537], ["O", 0.7034, 0.7038, 0.9161], ["Al", 0.5402, 0.4215, 0.5206], ["O", 0.0942, 0.5992, 0.6401], ["Al", 0.7544, 0.3293, 0.8411]]}, "definitions": "The barrier for holes is the channel's valence edge less the insulator's, and that for electrons is the insulator's conduction edge less the channel's. By our own rule, the glass's valence edge passes over one filled level for every 20 anions, which in oxides usually puts it 0.2 to 0.7 eV under the highest, and with nitrogen can put it further. Its conduction edge passes over up to as many empty levels that are spread over fewer than ten atoms.", "run_times": ["r²SCAN and HSE06 on the channel's crystal in our DFT code (8 atoms): 40 s on 16 vCPUs (AMD EPYC).", "melt, quench and vibrations of the glass with PET-MAD, 6 runs (130 atoms): 1,934 to 3,005 s each on 4 vCPUs (AMD EPYC).", "r²SCAN relaxation of the glass in our DFT code, 6 runs (130 atoms): 76 to 394 s each on 16 vCPUs (AMD EPYC, Intel Xeon).", "levels of the glass in our DFT code, once with HSE06 and twice with dielectric-dependent PBE0, 6 runs (130 atoms): 138 to 437 s each on 16 vCPUs (AMD EPYC, Intel Xeon).", "melt and quench of the insulator on the channel with PET-MAD, 10 runs (254 atoms): 890 to 4,679 s each on 16 vCPUs (AMD EPYC, Intel Xeon).", "r²SCAN relaxation of the stack in our DFT code, 10 runs (254 atoms): 188 to 488 s each on 16 vCPUs (Intel Xeon)."]}